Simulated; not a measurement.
{"formula": "CuScSn2S5", "space_group": "Cmc2_1", "property": "orbital make-up of the electronic states", "method": {"name": "r²SCAN, with Löwdin's projections of the states", "program": "our DFT code", "known_error": "In our tests on 61 crystals, our DFT code and VASP agreed within 0.05 eV on a centre and 1 point on a share nine times in ten, but another choice of orbitals often changes a share by 10 to 60% of itself, and typically moves a centre by 0.1 eV, or by 0.3 for an early metal's d and 0.7 for a metal's p."}, "notes": ["Our DFT code projects the states on free atoms' orbitals, made orthogonal by Löwdin's method, and our own script averages over energy, so counts and shares are approximate.", "A shell's centre is the mean energy of the middle 80% of its filled states, over all its element's atoms, and its marks are the means around their 10% and 90% points. Its count includes its share of the bonds, so a formally empty shell has one too.", "Energies are from the valence-band top, and states are counted down to −12 eV, or −17 for Sc 3d, Sn 5s, Sn 5p and S 3p. A shell may have gaps between its marks, so its centre is a mean and needn't be a level. Weight in a distant band can pull a mark far out, and the centre too.", "The shares of the highest filled and the lowest empty state are means over any states that are degenerate with them. Those within 0.3 eV can differ, since a flatter band nearby can outweigh that state.", "The rest of the states lies in shells that aren't named, such as most elements' outer s, or in no orbital, as between the atoms. Most metals' empty p shells aren't projected on, so their neighbours' counts and shares take in part of that weight.", "The d shell of Sc is wide enough to take in part of the neighbours' states, so its weight in the filled states can be too high.", "These states are calculated without spin–orbit coupling, which would split Sn 5p.", "The remaining notes are on the crystal's structure and ground state.", "r²SCAN puts Cu's and Ag's filled d levels too high, so such a compound's gap is typically 0.6 to 1.1 eV too narrow, and can close."], "values": {"filled_shells": {"Cu 3d": {"electrons_per_atom": 9.7, "centre_eV": -2.05, "lower_mark_eV": -3.9, "upper_mark_eV": -0.7}, "Sc 3d": {"electrons_per_atom": 1.7, "centre_eV": null, "lower_mark_eV": null, "upper_mark_eV": -1.3}, "Sn 5s": {"electrons_per_atom": 1.5, "centre_eV": -6.92, "lower_mark_eV": -12.4, "upper_mark_eV": -1.8}, "Sn 5p": {"electrons_per_atom": 1.8, "centre_eV": null, "lower_mark_eV": null, "upper_mark_eV": -1.9}, "S 3p": {"electrons_per_atom": 4.7, "centre_eV": -3.38, "lower_mark_eV": -6.0, "upper_mark_eV": -1.2}}, "shares_within_0.3_eV_of_the_valence_band_top_percent": {"S 3p": 47, "Cu 3d": 44, "Sc 3d": 4, "Sn 5p": 1, "the rest": 2}, "shares_within_0.3_eV_of_the_conduction_band_bottom_percent": {"S 3p": 45, "Sn 5s": 27, "Sn 5p": 9, "Sc 3d": 7, "Cu 3d": 5, "the rest": 7}, "shares_of_the_highest_filled_state_percent": {"S 3p": 50, "Cu 3d": 43, "Sc 3d": 5, "the rest": 2}, "shares_of_the_lowest_empty_state_percent": {"S 3p": 47, "Sn 5s": 28, "Sn 5p": 9, "Cu 3d": 5, "Sc 3d": 4, "the rest": 7}}, "structure": {"cell": {"a": 3.697, "b": 16.913, "c": 12.879}, "sites": [["Cu", "4a", 0, 0.0802, 0], ["Sc", "4a", 0, 0.2968, 0.3698], ["Sn", "4a", 0, 0.3527, 0.0975], ["Sn", "4a", 0, 0.4395, 0.784], ["S", "4a", 0, 0.0221, 0.1571], ["S", "4a", 0, 0.1385, 0.3765], ["S", "4a", 0, 0.2091, 0.7237], ["S", "4a", 0, 0.2167, 1.001], ["S", "4a", 0, 0.4457, 0.402]], "relaxed_in": "r²SCAN", "starting_structure": "a calculated one from the Alexandria database"}, "ground_state": {"method": "r²SCAN", "program": "our DFT code", "energy_above_hull_meV_per_atom": 81, "magnetic_order": "none"}, "notes_on_the_results": {"notes": ["Part of Sc 3d lies far down, among the s bands, which pull its lower mark down to −10.2 eV, and can pull its centre too, which comes out at −3.51 eV, so neither is given as a value.", "Part of Sn 5p lies far down, among the s bands, which pull its lower mark down to −13.6 eV, and can pull its centre too, which comes out at −5.83 eV, so neither is given as a value."]}, "run_times": {"this_property": ["Our DFT code, r²SCAN single point with density of states (18 atoms, 192 k-points, 1,125-point k-mesh for the density of states): 1.9 min on 16 vCPUs (AMD EPYC)."]}}